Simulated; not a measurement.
{"what": "One Ar atom of 50 eV hits bare amorphous InGaZnO₄, along the normal, as an ion from a plasma would", "aimed_at": "a point 0.1 Å from the highest atom, which is O", "series": "Other records change one of the energy, the projectile, the angle, the aim and the surface.", "method": "Born–Oppenheimer dynamics on r²SCAN forces from plane-wave PAW DFT in VASP, at a cutoff of 400 eV, with the PAW files O_GW_new, Zn_GW, In_d_GW, Ga_d_GW, H_GW and Ar_GW, the Γ point, Gaussian smearing of 0.08 eV and no dipole correction. Our script moved the atoms by velocity Verlet, with a varying time step. The slab was relaxed in r²SCAN, to forces of 0.04 eV/Å, and starts at rest, with no thermal or zero-point motion. The Ar arrives as a neutral atom with 50 eV far from the surface, and stands for an ion that has been neutralised on its way in. The atoms at the slab's back are on weak springs, with friction and a mass of at least 16 daltons, so that they take up the shock as a deep solid would. Atoms over 6.1 Å to the side of the first contact have a weaker friction, which takes up what would have spread sideways, unless the projectile has touched them or they're off their sites. Spin-polarised states are tried as atoms come loose. They're also tried every 70 steps while a bond is broken. From 71 fs on, up to 32 more trials come every four steps while a recoil of B, C, N, O, S, Se, Mo or W that has been torn from its bonds has no moment, or has come back with a high spin (when a lower one is tried), and up to 20 of them every ten steps while a bond is broken and there's no spin. A torn recoil counts as loose. If a trial's state is lower, and the atom or group that gains the moment is loose, that gets the difference back as motion, having been pulled back by too high a state. Otherwise the difference is lost. Whatever comes clear of the slab is taken out of the cell, and its energy is corrected for the rest of its way by calculating it and the slab apart. The run ends 60 fs after the last atom had 1 eV or was on its way out, or at a limit of time or steps. It goes on for up to 510 fs after the hardest collision while a halogen, or a projectile heavier than He, is driven in and most of the energy is potential, since it may then rebound. If a bond has changed, an atom other than H is over 2 Å from its place, or the slab has gained or lost an atom, it's then relaxed with its back held, which is a sudden quench. But this flight was stopped early, at 137 fs, and wasn't relaxed, so its greatest and closest values are those up to then.", "surface": "The slab was cut from a glass that the learned potential PET-MAD-S 1.6 quenched from the melt, and that r²SCAN+rVV10 relaxed to zero stress. Its lower part is held, and carries three split water molecules. That potential placed the water, and annealed the slab, and r²SCAN+rVV10 then chose among several forms. This is one patch of 1.2 nm² of one glass, whose sites differ from each other and from other patches'. For this impact it was repeated sideways, to 2 times the area. The cell is Ga₂₄In₂₄Zn₂₄O₁₀₂H₁₂, over 233 Å², and 11.4 Å thick. Here only 40 atoms count as its back, and the rest are free.", "known_errors": "This is one trajectory, and no yield or mean. The first collision changes smoothly with the aim and the energy, but what leaves and what damage stays can change wholly with a shift of a few tenths of an Å, as a real surface's vibrations would bring. The surface is undamaged, where one under a plasma is soon disordered. The electrons stay in their ground state, so an ion's neutralisation energy and any heating of the electrons are left out. Along the part of its path that lies no more than 1 Å outside the slab, Lindhard and Scharff's formula puts the projectile's loss to them at 0.4 eV (under 1% of its energy), which is only a rough guide for so slow an atom. The usual cells' sizes and frictions were tested with the learned potential NEP89 and a ZBL repulsion, on 780 impacts of Ar at 25 to 75 eV on 13 surfaces, against cells of about 800 to 1,500 atoms, which for the amorphous ones were wider but no deeper. The projectile's fate was the same in 97%, and the energy that it kept differed by a mean 0.4% of the impact's. Where either cell lost an atom off its top, both lost as many in about 70%. The counts of broken bonds differed by 28% of their mean. This sort of impact hasn't been checked against measurements.", "doubts": ["Some of these results are doubtful; see the notes after them."], "depths": "Depths count down from the host's top, which is the highest atom of its own elements in the slab at rest, outside any loose molecule, and are negative above that. Bonds are judged by distance.", "first_atoms_near_the_line_of_flight_in_r²SCAN": [{"atom": "O", "depth_Å": 0.0, "off_the_line_by_Å": 0.03, "bonded_to": "1 Ga and 1 In", "its_shortest_bond_Å": 1.78, "Bader_charge_e": -1.15}, {"atom": "Ga", "depth_Å": 1.21, "off_the_line_by_Å": 1.34, "bonded_to": "4 O", "its_shortest_bond_Å": 1.78, "Bader_charge_e": 1.83}, {"atom": "In", "depth_Å": 1.18, "off_the_line_by_Å": 1.6, "bonded_to": "4 O", "its_shortest_bond_Å": 1.98, "Bader_charge_e": 1.8}, {"atom": "O", "depth_Å": 2.6, "off_the_line_by_Å": 1.04, "bonded_to": "1 Ga and 2 In", "its_shortest_bond_Å": 1.91, "Bader_charge_e": -1.28}], "the_hardest_collision": {"about": "The step with the greatest force on the projectile, before anything had left. Its potential energy counts from the slab at rest and the projectile far away, and is a single point in each method on r²SCAN's structures.", "fs": 17.7, "depth_Å": -0.87, "nearest_atom": "O", "distance_Å": 1.2, "r²SCAN_force_eV_per_Å": 52.8, "the_projectile's_kinetic_energy_eV": 21.76, "potential_energy_eV": {"r²SCAN": 19.64, "r²SCAN+rVV10": 19.47, "PBEsol": 18.52, "RPBE": 20.04}, "the_methods'_spread": "1.52 eV, which is 3% of the impact's energy"}, "starting_structure": {"about": "36 atoms at and beneath the first contact, relaxed in r²SCAN. All places are in Cartesian Å, with x and y from the aim, and z from the host's top. The line of flight crosses x = y = 0 at z = -0.06.", "cell": [[-10.511, 10.751, 0.0], [-11.147, -10.751, 0.0], [0.0, 0.0, 25.4]], "r²SCAN_gap_on_these_k-points_eV": 2.0, "atoms": ["O -0.03 0.01 0.00", "O -3.99 4.00 -0.42", "O -0.96 2.99 -0.95", "O 3.34 -0.64 -0.99", "In 1.38 -0.80 -1.18", "Ga -0.64 1.17 -1.21", "Ga -2.82 2.94 -1.34", "O -2.53 1.07 -1.58", "Zn 0.25 4.18 -1.62", "O 1.94 4.85 -1.79", "O -1.99 -1.92 -2.03", "Zn -2.37 -3.76 -2.03", "O -4.25 -3.98 -2.21", "O 0.80 -2.38 -2.40", "Ga -3.10 -0.48 -2.41", "Zn 1.04 -4.21 -2.44", "O -4.85 -0.97 -2.57", "Ga 4.12 -0.62 -2.59", "O 0.63 0.83 -2.60", "O -1.04 -5.03 -2.61", "O -0.72 5.72 -2.61", "O -3.06 3.96 -2.88", "O 3.79 -2.20 -3.59", "In -0.72 -1.83 -3.81", "O 3.67 0.69 -3.82", "O -2.36 -0.47 -4.15", "O 1.98 -4.36 -4.20", "In 1.77 1.49 -4.23", "O -4.24 1.78 -4.25", "O 2.64 3.42 -4.57", "Ga 2.36 -2.60 -4.69", "O -1.38 -3.57 -4.96", "Ga -2.70 1.13 -5.02", "O 0.94 -1.37 -5.02", "O -0.95 1.64 -5.27", "In 0.01 -0.02 -6.59"]}, "notes_on_the_results": {"doubts": ["The run reached its limit of computing time at 137 fs, while an atom was still fast or loose or might rebound, so more might yet have happened."]}, "run_times": ["r²SCAN relaxation in VASP, 2 runs (186 atoms): 4,363 to 9,011 s each on 32 vCPUs (AMD EPYC).", "single points of a free atom or molecule in VASP, in several spin states (r²SCAN) (1 atoms): 32 s on 16 vCPUs (AMD EPYC).", "a leg of a r²SCAN trajectory in VASP, 14 runs (187 atoms): 7,483 to 20,683 s each on 32 vCPUs (AMD EPYC, Intel Xeon).", "single points in VASP (r²SCAN, r²SCAN+rVV10, PBEsol, RPBE), 2 runs (186 to 187 atoms): 1,384 to 1,738 s each on 32 vCPUs (AMD EPYC, Intel Xeon).", "single points of a free atom or molecule in VASP, in several spin states (r²SCAN, r²SCAN+rVV10, PBEsol, RPBE) (1 atoms): 54 s on 16 vCPUs (AMD EPYC).", "r²SCAN single point in VASP, with Bader's charges by critic2 (186 atoms): 1,355 s on 32 vCPUs (AMD EPYC)."]}